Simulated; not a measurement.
{"material": "amorphous SiO₂/largely crystalline HfO₂ with an oxide layer of 50% Ga and 50% In, at 10.9×10¹⁴ cations/cm²", "family": "thinner and thicker dipole layers between amorphous silica and largely crystalline hafnia", "design": {"dopant": "In", "codopant": "Ga", "share": 50, "cations": 12}, "added_cations_1e14_per_cm2": {"Ga": 5.44, "In": 5.44}, "method": "Learned potentials made this structure. NEP89 quenched the two films, and PET-MAD relaxed them, and then, with every mass set to 25 u, melted the middle of the stack at 5000 K, held it at 3200 K for 4.5 ps, cooled it to 1400 K in 9 ps and then to 100 K, and relaxed it. r²SCAN at 500 eV (PAW, Γ point, dipole correction) then relaxed it for up to 12 steps, towards 0.12 eV/Å. Atoms tagged 0 stayed where the potentials put them, and those tagged 2 moved as one body. The undoped stacks' and crystalline oxides' values were calculated beforehand in the DFT code, with the same PAW files. A threshold shift is the vacuum step of a blank, which is the same stack with a layer of HfO₂, less this stack's. The blank's layer has as many cations as this one. What HSE06 adds to the blank is taken from a blank with eight. No cell was tested for whether bonds still join the silica to the hafnia.", "check_against_measurements": "At this dose the method failed its check. With La, Al and Y, mean shifts from the blank were 0.37 V off, where predicting no shift gives 0.29, though the three came out in the measured order. From the stack with no layer, which wasn't the check's zero, they were 0.20 V off. The measured values were interpolated or scaled from other doses, and the other elements and quantities are unchecked at this one. No measured shift was compared for Ga. No measured shift was compared for In.", "limits": "There is no silicon channel, gate metal or fixed charge, and the layer was put at the interface by hand. The potentials have no explicit long-range electrostatics. PET-MAD's energies favour large dipoles more than r²SCAN's do, so it probably exaggerates differences between layers. The slab's free faces can set its gap. The melt's height is fixed by an assumed volume for each oxide, which the added thickness mostly repeats.", "note": "This is one small glass. Its step scatters from glass to glass by 0.6 to 1.2 V, depending on the layer, so only the mean of many is a prediction. A state's shares are as the DFT code divides it among the atoms, and another division would give other shares.", "zero_of_the_shifts": "The blank only adds HfO₂ to HfO₂, which should shift nothing, yet its vacuum step lies 0.41 ± 0.05 V from that of the stack with no layer, for an unknown cause. So the zero of these shifts is unsure by about that much, and those from the blank were mostly more negative than the measured ones. This layer's mean shift is negative from the blank and positive from the stack with no layer, so the calculation doesn't show which way it moves a threshold.", "threshold_shift_of_all_cells_V": {"mean": -0.045, "standard_error": 0.074, "cells": 126, "mean_from_the_stack_with_no_layer": 0.359}, "left_out_of_the_mean_because": "the gap was under 0.2 eV", "r2SCAN": {"vacuum_step_hafnia_less_silica_eV": -0.953, "slab_gap_eV": 0.021, "highest_filled_state_shares": {"Si": 0.01, "O": 0.95, "Hf": 0.0, "In": 0.0, "Ga": 0.03}, "lowest_empty_state_shares": {"Si": 0.01, "O": 0.96, "Hf": 0.02, "In": 0.01, "Ga": 0.01}, "threshold_shift_V": -0.809, "largest_force_left_eV_per_angstrom": 0.085, "dopants": {"Ga": {"effective_coordination_number": 3.76, "oxygen_bond_angstrom": 1.833, "share_of_its_oxygens_on_Si": 0.4, "share_of_its_oxygens_on_Hf": 0.45}, "In": {"effective_coordination_number": 4.59, "oxygen_bond_angstrom": 2.126, "share_of_its_oxygens_on_Si": 0.36, "share_of_its_oxygens_on_Hf": 0.68}}, "Si_O_Si_bridges": 39, "oxygens_on_one_Si": 16, "O_O_bonds": 0}, "structure_from_the_learned_potentials": {"cell_angstrom": [10.5, 10.5, 30.0], "elements": "Si O O Si O O O O O O O O O O Si O O O O Si O Si O Si O O O Si O O Si O Si Si O O O O O Si O O Si Si Si Si Si O O O O O O Si Si O O O Si Si Si Si O O O O O O Si Si O O O O Hf O O Hf Hf O O Hf O O O O O Hf Hf O O Hf Hf O O Hf O O O O O Hf O O O Hf Hf Hf O O Hf O O O Hf O O O O O O O O Hf O Hf Hf Hf Hf O O O O O O O O Hf Hf Hf Hf O O O In In O Ga O In Ga O O O O Ga O O Ga O O In O O Ga In O O O In O O Ga O", "tags": "100111110011010010000000101011011001100100010100000110010011110011111001221221222221111112221121211121212221121212221122112211212111221212221111111111111111111111111111111111", "positions_angstrom": [[6.124, 4.481, 9.428], [6.033, 1.217, 6.258], [3.886, 8.082, 8.574], [3.718, 4.729, 11.397], [1.535, 1.175, 12.138], [0.582, 6.426, 11.882], [9.033, 10.419, 12.495], [6.702, 3.039, 8.878], [4.447, 2.524, 7.985], [1.002, 2.716, 5.222], [2.997, 3.418, 12.057], [7.906, 1.209, 10.467], [8.086, 0.843, 7.944], [1.304, 7.647, 9.619], [3.244, 1.565, 8.514], [6.092, 9.52, 7.79], [2.585, 5.44, 10.413], [9.304, 9.105, 7.993], [6.905, 5.936, 5.987], [1.547, 9.244, 5.825], [5.449, 5.414, 8.237], [9.769, 4.477, 8.454], [0.288, 3.91, 7.354], [2.596, 6.413, 5.948], [6.752, 7.71, 11.945], [10.462, 9.365, 5.546], [9.002, 7.599, 10.304], [6.982, 0.121, 6.96], [4.194, 5.861, 12.406], [4.927, 4.175, 10.471], [2.14, 1.703, 5.836], [1.973, 6.85, 14.098], [2.396, 5.875, 15.409], [4.805, 9.402, 8.761], [7.857, 9.764, 5.892], [9.214, 3.076, 9.06], [6.183, 3.701, 16.401], [8.753, 5.523, 7.764], [1.642, 5.239, 5.35], [2.812, 1.895, 11.514], [5.622, 3.816, 6.086], [9.032, 7.354, 5.929], [8.516, 5.862, 6.2], [7.85, 0.911, 12.102], [4.952, 2.414, 6.434], [3.852, 0.428, 15.947], [9.152, 8.893, 6.358], [4.192, 6.049, 5.929], [2.104, 0.169, 5.284], [2.278, 7.878, 5.243], [9.487, 4.816, 5.339], [2.619, 2.018, 9.893], [2.34, 10.445, 16.454], [5.515, 5.344, 6.601], [2.284, 7.912, 8.326], [5.469, 9.727, 10.163], [2.138, 6.531, 7.503], [2.01, 1.713, 7.472], [9.677, 8.784, 9.552], [1.144, 6.129, 10.406], [0.631, 7.33, 13.224], [7.966, 2.045, 9.101], [3.814, 0.082, 8.352], [1.738, 9.137, 7.429], [0.074, 5.254, 9.611], [8.021, 2.315, 12.836], [7.338, 5.249, 10.084], [4.134, 0.981, 11.649], [5.101, 10.194, 11.67], [0.465, 4.179, 5.764], [3.65, 2.209, 5.487], [4.268, 8.867, 12.143], [7.27, 10.088, 24.712], [2.022, 3.077, 24.73], [10.35, 8.343, 20.63], [2.022, 10.082, 24.717], [4.465, 6.574, 24.778], [7.042, 8.268, 20.62], [5.894, 3.077, 23.238], [9.709, 3.081, 24.776], [7.269, 3.084, 24.706], [0.649, 10.082, 23.246], [9.711, 6.584, 24.769], [5.89, 6.648, 21.148], [9.887, 2.996, 17.173], [0.894, 3.053, 21.222], [3.25, 3.39, 20.256], [6.618, 5.275, 17.367], [3.878, 2.716, 18.376], [2.022, 6.584, 24.728], [4.465, 3.072, 24.773], [0.651, 3.083, 23.255], [8.585, 5.001, 20.078], [3.749, 5.042, 15.389], [10.034, 4.832, 22.96], [0.123, 4.963, 17.412], [2.058, 8.33, 22.766], [0.343, 1.259, 19.155], [8.679, 9.481, 20.327], [5.798, 3.08, 21.207], [7.306, 8.331, 22.761], [3.529, 6.653, 18.398], [10.033, 8.333, 22.954], [1.736, 5.684, 18.483], [2.061, 4.834, 22.773], [8.564, 8.332, 24.343], [3.314, 1.324, 24.351], [1.718, 1.32, 20.582], [0.719, 6.565, 21.15], [7.308, 4.84, 22.757], [8.726, 9.668, 18.102], [4.465, 10.074, 24.776], [10.411, 4.47, 19.462], [9.711, 10.082, 24.769], [8.561, 1.332, 24.34], [7.305, 1.333, 22.754], [2.066, 2.974, 17.69], [8.13, 0.967, 18.541], [10.033, 1.335, 22.956], [4.778, 1.325, 22.954], [3.505, 8.55, 18.923], [3.154, 0.8, 19.302], [4.783, 4.828, 22.963], [3.314, 8.324, 24.352], [8.462, 2.943, 20.302], [1.696, 4.85, 20.468], [8.561, 4.832, 24.343], [4.841, 10.048, 18.962], [5.895, 10.078, 23.243], [3.408, 6.046, 20.378], [1.15, 4.911, 15.679], [8.656, 6.964, 20.574], [2.058, 1.337, 22.766], [4.782, 8.326, 22.96], [8.042, 5.316, 12.796], [7.271, 6.583, 24.722], [2.613, 7.162, 16.5], [0.652, 6.583, 23.251], [5.9, 6.578, 23.248], [3.317, 4.825, 24.356], [5.017, 4.795, 20.537], [10.216, 10.242, 16.765], [6.711, 4.93, 19.44], [7.991, 8.865, 16.33], [0.888, 1.447, 17.044], [6.017, 8.236, 16.087], [4.543, 4.651, 18.431], [7.864, 6.441, 11.362], [3.921, 0.128, 14.389], [3.082, 8.89, 13.823], [9.381, 2.336, 18.832], [6.44, 0.144, 12.423], [4.086, 2.02, 16.23], [8.61, 5.296, 18.003], [5.329, 6.863, 17.489], [7.127, 3.839, 13.066], [10.262, 6.96, 16.662], [7.3, 6.398, 15.756], [5.271, 7.266, 12.764], [0.017, 8.593, 18.729], [1.212, 8.827, 12.834], [1.105, 8.627, 16.96], [4.905, 10.009, 16.838], [0.853, 10.051, 21.171], [8.852, 7.326, 15.547], [6.953, 1.488, 20.426], [5.898, 10.055, 20.958], [5.494, 1.492, 18.843], [9.742, 7.432, 13.958], [0.257, 10.256, 11.507], [4.804, 7.801, 14.486], [5.464, 3.433, 13.543], [4.823, 3.548, 15.197], [6.66, 8.912, 18.729]]}, "structure_after_r2SCAN": {"cell_angstrom": [10.5, 10.5, 30.0], "elements": "Si O O Si O O O O O O O O O O Si O O O O Si O Si O Si O O O Si O O Si O Si Si O O O O O Si O O Si Si Si Si Si O O O O O O Si Si O O O Si Si Si Si O O O O O O Si Si O O O O Hf O O Hf Hf O O Hf O O O O O Hf Hf O O Hf Hf O O Hf O O O O O Hf O O O Hf Hf Hf O O Hf O O O Hf O O O O O O O O Hf O Hf Hf Hf Hf O O O O O O O O Hf Hf Hf Hf O O O In In O Ga O In Ga O O O O Ga O O Ga O O In O O Ga In O O O In O O Ga O", "tags": "100111110011010010000000101011011001100100010100000110010011110011111001221221222221111112221121211121212221121212221122112211212111221212221111111111111111111111111111111111", "positions_angstrom": [[6.087, 4.502, 9.452], [6.033, 1.217, 6.258], [3.886, 8.082, 8.574], [3.685, 4.767, 11.444], [1.534, 1.183, 12.119], [0.476, 6.526, 11.902], [9.041, 10.552, 12.583], [6.688, 3.054, 8.948], [4.447, 2.524, 7.985], [1.002, 2.716, 5.222], [3.0, 3.431, 12.094], [7.921, 1.215, 10.482], [8.086, 0.843, 7.944], [1.305, 7.662, 9.634], [3.244, 1.565, 8.514], [6.092, 9.52, 7.79], [2.527, 5.482, 10.514], [9.304, 9.105, 7.993], [6.905, 5.936, 5.987], [1.547, 9.244, 5.825], [5.449, 5.414, 8.237], [9.769, 4.477, 8.454], [0.288, 3.91, 7.354], [2.596, 6.413, 5.948], [6.773, 7.657, 12.27], [10.462, 9.365, 5.546], [8.874, 7.684, 10.312], [6.982, 0.121, 6.96], [4.195, 5.88, 12.467], [4.878, 4.22, 10.491], [2.14, 1.703, 5.836], [1.864, 6.954, 14.144], [2.254, 6.076, 15.513], [4.805, 9.402, 8.761], [7.857, 9.764, 5.892], [9.202, 3.084, 9.068], [6.064, 3.915, 16.555], [8.753, 5.523, 7.764], [1.642, 5.239, 5.35], [2.81, 1.921, 11.514], [5.622, 3.816, 6.086], [9.032, 7.354, 5.929], [8.516, 5.862, 6.2], [7.819, 0.963, 12.118], [4.952, 2.414, 6.434], [3.664, 0.626, 16.077], [9.152, 8.893, 6.358], [4.192, 6.049, 5.929], [2.104, 0.169, 5.284], [2.278, 7.878, 5.243], [9.487, 4.816, 5.339], [2.634, 2.034, 9.898], [2.167, 10.686, 16.642], [5.515, 5.344, 6.601], [2.284, 7.912, 8.326], [5.444, 9.673, 10.194], [2.138, 6.531, 7.503], [2.01, 1.713, 7.472], [9.619, 8.843, 9.565], [1.091, 6.178, 10.444], [0.529, 7.425, 13.258], [7.957, 2.05, 9.104], [3.814, 0.082, 8.352], [1.738, 9.137, 7.429], [0.038, 5.284, 9.634], [7.904, 2.381, 12.855], [7.27, 5.306, 10.143], [4.143, 1.013, 11.662], [5.085, 10.216, 11.676], [0.465, 4.179, 5.764], [3.65, 2.209, 5.487], [4.245, 8.925, 12.236], [7.052, 10.363, 24.869], [1.804, 3.352, 24.887], [10.17, 8.616, 20.792], [1.804, 10.357, 24.875], [4.247, 6.849, 24.936], [6.861, 8.527, 20.793], [5.676, 3.352, 23.395], [9.491, 3.356, 24.933], [7.051, 3.36, 24.863], [0.431, 10.358, 23.403], [9.493, 6.859, 24.927], [5.694, 6.924, 21.3], [9.701, 3.265, 17.326], [0.694, 3.323, 21.376], [3.024, 3.615, 20.368], [6.487, 5.512, 17.517], [3.714, 2.944, 18.53], [1.804, 6.859, 24.885], [4.247, 3.347, 24.931], [0.433, 3.358, 23.412], [8.415, 5.282, 20.254], [3.583, 5.197, 15.508], [9.816, 5.107, 23.117], [-0.051, 5.219, 17.562], [1.84, 8.605, 22.923], [0.225, 1.577, 19.281], [8.496, 9.73, 20.453], [5.572, 3.326, 21.339], [7.088, 8.606, 22.918], [3.358, 6.864, 18.498], [9.814, 8.608, 23.111], [1.551, 5.938, 18.618], [1.843, 5.11, 22.93], [8.346, 8.607, 24.5], [3.096, 1.6, 24.508], [1.564, 1.602, 20.763], [0.512, 6.82, 21.296], [7.09, 5.115, 22.914], [8.527, 9.897, 18.253], [4.247, 10.35, 24.933], [10.232, 4.699, 19.606], [9.493, 10.357, 24.926], [8.343, 1.607, 24.497], [7.087, 1.608, 22.911], [1.895, 3.194, 17.783], [7.985, 1.219, 18.709], [9.815, 1.61, 23.113], [4.56, 1.6, 23.112], [3.282, 8.784, 18.954], [3.013, 1.043, 19.488], [4.565, 5.103, 23.12], [3.096, 8.599, 24.509], [8.267, 3.221, 20.46], [1.503, 5.126, 20.632], [8.343, 5.107, 24.5], [4.649, 10.263, 19.102], [5.677, 10.353, 23.401], [3.235, 6.287, 20.485], [0.996, 5.129, 15.833], [8.467, 7.231, 20.778], [1.84, 1.612, 22.923], [4.563, 8.601, 23.118], [8.048, 5.318, 12.805], [7.053, 6.858, 24.879], [2.462, 7.377, 16.575], [0.434, 6.858, 23.408], [5.682, 6.853, 23.406], [3.099, 5.1, 24.513], [4.859, 5.076, 20.697], [10.034, 10.456, 16.937], [6.549, 5.216, 19.598], [7.837, 9.049, 16.446], [0.666, 1.682, 17.14], [5.846, 8.453, 16.208], [4.384, 4.866, 18.573], [7.822, 6.5, 11.378], [3.708, 0.301, 14.521], [2.972, 9.047, 13.872], [9.218, 2.615, 19.012], [6.433, 0.15, 12.423], [3.921, 2.226, 16.359], [8.462, 5.622, 18.176], [5.176, 7.073, 17.602], [7.053, 3.898, 13.182], [10.137, 7.194, 16.739], [7.178, 6.584, 15.857], [5.163, 7.327, 12.925], [-0.194, 8.792, 18.87], [1.127, 8.912, 12.858], [0.985, 8.868, 17.15], [4.744, 10.23, 16.959], [0.656, 10.338, 21.311], [8.724, 7.545, 15.609], [6.765, 1.749, 20.589], [5.684, 10.312, 21.093], [5.33, 1.713, 18.949], [9.643, 7.515, 14.016], [0.202, 10.313, 11.487], [4.65, 7.934, 14.607], [5.41, 3.586, 13.733], [4.693, 3.733, 15.365], [6.478, 9.152, 18.873]]}, "run_times": ["melt and quench of 2 cells with the learned potential PET-MAD, 64 runs (174 atoms): 2,272 to 5,808 s each on 4 vCPUs (AMD EPYC, Intel Xeon).", "r²SCAN relaxation, 127 runs (174 atoms): 98 to 1,355 s each on 16 vCPUs (AMD EPYC, Intel Xeon).", "HSE06 single point, 4 runs (174 atoms): 565 to 763 s each on 16 vCPUs (AMD EPYC)."]}